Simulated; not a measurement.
{"formula": "Cu(O2)F2", "space_group": "C2/m", "property": "magnetic ground state among collinear orders", "method": {"name": "r²SCAN+rVV10", "program": "dft", "known_error": "On insulators without a U in our tests, it told rightly whether a magnet has a net moment or is an antiferromagnet in 124 of 135, missed measured ordered moments by 0.4 μB on average, and gave an order to 9 of 22 that really have none. Its competing phases and elements may have used any of our builds. Put on one zero, their energies agreed within 0.13 meV per atom in nine of ten, but about one magnetic run in fifty ended in another state."}, "notes": ["The moments are spins alone, and a site's is that within a sphere whose radius is about 0.4 of its atom's shortest bond.", "Without a U, the gap in r²SCAN+rVV10 of a compound with moments on an open d shell can be several times too narrow."], "caution": "Some of these results are doubtful; see the notes after them.", "structure": {"cell": {"a": 6.137, "b": 2.875, "c": 7.401, "beta": 92.64}, "sites": [["Cu", "2a", 0, 0, 0], ["O", "4i", 0.0603, 0, 0.5666], ["F", "4i", 0.3562, 0, 0.8732]], "relaxed_in": "r²SCAN+rVV10", "starting_structure": "a calculated one from the Alexandria database"}, "values": {"magnetic_order": "ferrimagnetic", "kind_of_order_is_decided_in_this_method": false, "net_moment_μB_per_formula_unit": 1.0, "magnetisation_T": 0.18, "site_moments_μB": {"Cu": 0.77, "O": [0.56, -0.56], "F": 0.12}, "list_of_orders": [{"order": "spins opposed in all of the Cu–Cu pairs at 2.91 Å, all at 6.03 Å and none at 7.55 Å", "energy_meV_per_magnetic_atom": -52}, {"order": "spins opposed in all of the Cu–Cu pairs at 2.91 Å, none at 6.03 Å and none at 7.55 Å", "energy_meV_per_magnetic_atom": -52}, {"order": "spins opposed in all of the Cu–Cu pairs at 2.91 Å, all at 6.03 Å and all at 7.55 Å", "energy_meV_per_magnetic_atom": -50}, {"order": "spins opposed in half of the Cu–Cu pairs at 2.91 Å, half at 6.03 Å and all at 7.55 Å", "energy_meV_per_magnetic_atom": -28}, {"order": "parallel spins", "energy_meV_per_magnetic_atom": 0}]}, "ground_state": {"method": "r²SCAN+rVV10", "program": "dft", "energy_above_hull_meV_per_atom": 54}, "notes_on_the_results": {"notes": ["By their coarse meshes of k-points, the list's energies can be several meV off.", "The magnetic order is undecided, since the orders that were compared may have ended in different structures or states. The values are for the one that ends lowest.", "This is the lowest state found from 37 collinear starts. The list's distances and energies, per Cu, are from rougher runs with fewer k-points, on the structure relaxed from parallel spins. With the two compared states relaxed and with the full k-points, the best other state whose large spins aren't parallel lies 1.1 meV per Cu higher. Spins are opposed in half of the contacts between its O₂ radicals and their nearest Cu atoms, at 3.24 to 3.25 Å. The list leaves out this state, since none of those runs has its radicals' directions, and by the final runs it lies 56 meV per Cu below the list's zero. In the list, an opposed order is told only by its metal spins, though those on O were started in several directions, which changes the energy too.", "In its magnetic order, a distortion strains the crystal by up to 0.4% and shifts atoms by up to 0.02 Å, which is averaged out in the structure that is given."]}}